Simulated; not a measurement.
{"formula": "Na2ZrSb2Se6", "space_group": "C2/m", "property": "refractive index and optical absorption", "method": {"name": "r²SCAN+rVV10 by independent particles, moved to HSE06's gap, without excitons, local fields, phonons or spin–orbit coupling", "program": "dft", "known_error": "In our tests on 54 crystals with direct gaps over 1.2 eV, it missed the refractive index measured below the gap by 3% on average, while Abbe numbers were about a quarter too high, and absorption near the edge was often only half the measured."}, "notes": ["If p, d or f levels of Sb form a band edge, spin–orbit coupling mixes them, which can shrink the spread between polarisations.", "The onsets share the error of HSE06's gap. In our tests on 150 semiconductors to which it gave 1 to 4 eV, HSE06 missed the measured gap by 0.3 eV on average, and was up to about 1 eV too narrow in ionic ones.", "Coordinates of k are in the reciprocal axes of the conventional cell.", "The remaining notes are on the crystal's structure and ground state.", "The gap in r²SCAN+rVV10 is typically 20 to 30% too narrow, by our tests."], "caution": "Some of these results are doubtful; see the notes after them.", "structure": {"cell": {"a": 7.031, "b": 12.043, "c": 7.277, "beta": 109.63}, "sites": [["Na", "4g", 0, 0.1719, 0], ["Zr", "2c", 0, 0, 0.5], ["Sb", "4h", 0, 0.3307, 0.5], ["Se", "4i", 0.2352, 0, 0.2736], ["Se", "8j", 0.2394, 0.1595, 0.728]], "relaxed_in": "r²SCAN+rVV10", "starting_structure": "a calculated one from the Alexandria database"}, "values": {"refractive_index_at_long_wavelengths": 3.31, "electronic_permittivity": 11.1, "refractive_index_at_589_nm": 4.32, "refractive_index_at_589_nm_by_polarisation": {"perpendicular to the ab plane": 3.06, "along b": 4.81, "along a": 5.08}, "birefringence_at_long_wavelengths": 0.856, "birefringence_at_589_nm": 2.021, "abbe_number": null, "onset_of_direct_absorption_at_1_per_μm_eV": 1.72, "onset_above_band_gap_eV": 0.13, "onset_of_direct_absorption_at_10_per_μm_eV": 1.82, "direct_absorption_at_589_nm_per_μm": 34, "efficiency_of_an_ideal_solar_cell_0.5_μm_thick_by_direct_absorption_percent": 25.9}, "ground_state": {"method": "r²SCAN+rVV10", "program": "dft", "energy_above_hull_meV_per_atom": 10, "magnetic_order": "none"}, "notes_on_the_results": {"notes": ["Every transition is moved up by 0.36 eV, which makes the least direct gap 1.72 eV, as in HSE06. The band gap in HSE06 is 1.59 eV, and without phonons nothing is absorbed between the two.", "The transition across r²SCAN+rVV10's least direct gap, at the zone-boundary point k = (0.5, 0.5, 0), is allowed: its Kane energy 2|p|²/m is 3.94 eV, as a mean over polarisations.", "Some polarisation reaches 1 per μm at 1.72 eV, and at 2.38 eV all of them do, a spread of 0.66 eV. The first polarisation lies along b and the last perpendicular to the ab plane, 90° apart.", "Up to 9 eV, the mean ε₂, smoothed by 0.1 eV, has peaks of 18 at 2.2 eV and 14 at 4.1 eV.", "Light of 589 nm lies above the direct gap, so the index there is the real part of a complex one, which we haven't tested and which can change fast with the wavelength. The mean index doesn't rise from 656 nm to 486, where it is 4.77 and 2.81, so it has no Abbe number.", "The mean indices, the absorption, its onsets and the efficiency are from n and k averaged over the three principal polarisations, whose permittivities are the eigenvalues of the complex tensor. The electronic permittivity is the mean of those eigenvalues in the static limit, and so needn't be the mean index squared. At 589 nm the three polarisations have indices of 3.06, 4.81 and 5.08, and coefficients 4πk/λ of 0.31, 47 and 55 per μm. The onsets that are given for single polarisations are for linear ones, which needn't be these. Where the polarisations differ much, a real film or powder can be far from their mean, depending on its grains' size and orientation.", "Sunlight (AM1.5G) offers 25.7 mA/cm² above the band gap of 1.59 eV, of which a film 500 nm thick on a mirror, with no reflection at its front, absorbs 21.8 by direct transitions. With only the radiative loss of a perfect absorber with that gap, a film's efficiency would be 25.9%.", "Spin–orbit coupling, which is left out, narrows the least direct gap by 0.06 eV, and may move the onsets by as much."]}, "run_times": {"this_property": ["HSE06 single point with band energies (11 atoms, 63 k-points, bands at 7 k-points): 57 s on 16 vCPUs (Intel Xeon).", "r²SCAN+rVV10 single point with independent-particle optics (11 atoms, 63 k-points, 136 bands, k·p interpolation between the k-points): 96 s on 4 vCPUs (Intel Xeon).", "r²SCAN+rVV10 single point with independent-particle optics (11 atoms, 63 k-points, 1 k-point for the optics, 23 empty bands): 46 s on 4 vCPUs (Intel Xeon).", "Together these used 25 vCPU-minutes."]}}